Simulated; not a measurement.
{"formula": "Ba12SrAu5", "space_group": "Immm", "property": "orbital make-up of the electronic states", "method": {"name": "r²SCAN, with Löwdin's projections of the states", "program": "our DFT code", "known_error": "In our tests on 61 crystals, our DFT code and VASP agreed within 0.05 eV on a centre and 1 point on a share nine times in ten, but another choice of orbitals often changes a share by 10 to 60% of itself, and typically moves a centre by 0.1 eV, or by 0.3 for an early metal's d and 0.7 for a metal's p."}, "notes": ["Our DFT code projects the states on free atoms' orbitals, made orthogonal by Löwdin's method, and our own script averages over energy, so counts and shares are approximate.", "The values leave out spin–orbit coupling."], "caution": "Some of these results are doubtful; see the notes after them.", "structure": {"cell": {"a": 11.474, "b": 12.048, "c": 12.343}, "sites": [["Ba", "8l", 0, 0.1831, 0.3088], ["Ba", "8m", 0.3213, 0, 0.1731], ["Ba", "8n", 0.1943, 0.3281, 0], ["Sr", "2a", 0, 0, 0], ["Au", "2c", 0.5, 0.5, 0], ["Au", "4h", 0, 0.3689, 0.5], ["Au", "4j", 0.5, 0, 0.3785]], "relaxed_in": "r²SCAN", "starting_structure": "a calculated one from the Alexandria database"}, "values": {"filled_shells": null, "shares_at_the_fermi_level_percent": null}, "ground_state": {"method": "r²SCAN", "program": "our DFT code", "energy_above_hull_meV_per_atom": 43, "magnetic_order": "ferromagnetic"}, "notes_on_the_results": {"notes": ["A run for this analysis departs from the ground state's: a moment differs by 1.12 μB. So one of the two isn't converged, or they are in different states. For that reason its figures, which follow, don't count as the crystal's values. Filled states per atom, of the shells that this analysis covers, with their centre, and in brackets their mean energies around the 10% and the 90% mark: Ba 5p, 6.0 electrons at −14.58 eV (−14.82 to −14.36); Au 5d, 9.8 electrons at −4.65 eV (−5.14 to −4.31). Energies are from the Fermi level, and states are counted down to −12 eV, or −17 for Ba 5p. A shell may have gaps between its marks, and a little weight in a distant band can pull either one far out.", "A run for this analysis departs from the ground state's: a moment differs by 1.12 μB. So one of the two isn't converged, or they are in different states. For that reason its figures, which follow, don't count as the crystal's values. States at the Fermi level, per eV and per atom of each element: Ba 5d 1.031, Sr 4d 0.748 and Au 5d 0.029. So the states there are 77% Ba 5d, 5% Sr 4d, 1% Au 5d and 17% in other orbitals. The d shells of Ba and Sr are wide enough to take in part of their neighbours' states, so their shares can be too high. All the states, of both spins, per eV and atom: 0.889 at the Fermi level. Below it they average 0.977 over 0.3 eV and 0.700 over 1.5 eV, and above it 1.189 and 1.387. Within 1.5 eV of the Fermi level, and averaged over about 0.1 eV, that density is highest (1.90) at +0.75 eV. It is lowest (0.099) at the lower end of that range.", "The remaining notes are on the crystal's structure and ground state.", "DFT often gives a metal weak moments that the real one lacks, so this one's may not be real."]}, "run_times": {"this_property": ["Our DFT code, r²SCAN single point with density of states, 8 runs (18 atoms, 8×8×8 k-mesh for the density of states, spin-polarised): from 7.0 min (5×5×5 k-mesh) to 41 min (7×7×7 k-mesh) on 16 vCPUs, summing to 2.8 h.", "Of these, the runs added for the analysis of the shells (methods run: r²SCAN) used 24 vCPU-hours.", "Of these, the runs added for the analysis of the Fermi level (methods run: r²SCAN) used 21 vCPU-hours.", "A calculation may also rest on runs that weren't added for it."]}}